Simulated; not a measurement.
{"formula": "MgZnS2", "space_group": "P-4m2", "property": "shifts of the vibrations at Γ with pressure", "method": {"name": "harmonic modes at Γ, from force constants by perturbation theory in r²SCAN, in cells with 2% less and more volume, with the shape and atoms relaxed", "program": "The DFT code, with our own scripts for the modes and their slopes", "known_error": "In our tests on 14 insulators without moments, half of 62 measured slopes, all under 10 cm⁻¹ per GPa, were met within 0.4, and nine in ten within 1.1."}, "notes": ["A Grüneisen parameter is −d ln ν/d ln V, and a slope is that times the frequency over the bulk modulus, both at zero pressure and 0 K.", "In our tests, two codes' Grüneisen parameters differed by up to 0.15 for lines above 170 cm⁻¹, and mostly by up to 0.4 for those from 90 to 150, and none under 90 was compared. For a line near 90 cm⁻¹ that pressure softens fast, they were −5.9 and −4.4.", "Polar modes are taken at their transverse frequencies.", "The remaining notes are on the crystal's structure and ground state.", "The gap in r²SCAN is typically 20 to 30% too narrow, by our tests."], "values": {"highest_mode_slope_cm-1_per_GPa": 8.6, "highest_mode_gruneisen_parameter": 1.67, "least_gruneisen_parameter_of_modes_from_50_cm-1": -1.1, "modes": [{"frequency_cm-1": 109, "symmetry": "E", "allowed_in": "Raman and infrared", "gruneisen_parameter": -1.1, "slope_cm-1_per_GPa": -1.7, "kinetic_energy_and_motion": "Zn 35%, S 35%, Mg 31%"}, {"frequency_cm-1": 238, "symmetry": "B2", "allowed_in": "Raman and infrared", "gruneisen_parameter": 1.22, "slope_cm-1_per_GPa": 4.2, "kinetic_energy_and_motion": "Zn 57%, S 33%; stretches Zn–S"}, {"frequency_cm-1": 272, "symmetry": "E", "allowed_in": "Raman and infrared", "gruneisen_parameter": 1.84, "slope_cm-1_per_GPa": 7.3, "kinetic_energy_and_motion": "S 75%, Zn 23%; stretches Zn–S"}, {"frequency_cm-1": 310, "symmetry": "A1", "allowed_in": "Raman", "gruneisen_parameter": 1.21, "slope_cm-1_per_GPa": 5.5, "kinetic_energy_and_motion": "S 100%"}, {"frequency_cm-1": 351, "symmetry": "B2", "allowed_in": "Raman and infrared", "gruneisen_parameter": 1.49, "slope_cm-1_per_GPa": 7.6, "kinetic_energy_and_motion": "Mg 75%, S 25%; stretches Mg–S"}, {"frequency_cm-1": 351, "symmetry": "E", "allowed_in": "Raman and infrared", "gruneisen_parameter": 1.67, "slope_cm-1_per_GPa": 8.6, "kinetic_energy_and_motion": "Mg 52%, S 48%; stretches Mg–S"}], "bulk_modulus_GPa": 68, "percent_change_of_axes_for_1_percent_of_volume": {"a": 0.35, "c": 0.31}}, "structure": {"cell": {"a": 3.901, "c": 5.545}, "sites": [["Mg", "1a", 0, 0, 0], ["Zn", "1c", 0.5, 0.5, 0.5], ["S", "2g", 0, 0.5, 0.2626]], "relaxed_in": "r²SCAN", "starting_structure": "a calculated one from the Materials Project"}, "ground_state": {"method": "r²SCAN", "program": "dft", "energy_above_hull_meV_per_atom": 31, "magnetic_order": "none"}, "notes_on_the_results": {"notes": ["A separate calculation of its harmonic spectrum, by frozen waves, found no imaginary mode at its own wavevectors."]}, "run_times": {"this_property": ["r²SCAN relaxation in a fixed cell, 5 runs (4 atoms, 490 k-points): from 8 s (1 step) to 13 s (2 steps) on 4 vCPUs (AMD EPYC), summing to 55 s.", "r²SCAN DFPT Γ-point phonons with their ground state, 3 runs (4 atoms, 96 k-points): 17 to 18 s each on 4 vCPUs (AMD EPYC), summing to 52 s.", "Together these used 7.1 vCPU-minutes."]}}